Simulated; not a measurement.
{"title": "On α-PdCl₂(110), one Pd atom takes 2 N₂H₄", "sort": "ligand addition", "process": "A model of a step in thermal atomic layer etching. Materials and reagents are varied systematically, so this pair needn't be a known or workable etch.", "surface": "α-PdCl₂(110). The reacting atom is one of the top Pd atoms, chosen for its low coordination. It starts with 4 Cl as neighbours, of which no Cl is terminal.", "notation": "Each energy is that of its equation's right side less the left, so it's negative where energy is released. What isn't in square brackets is a gas.", "series": [{"series": "On chlorides, heavier halides and chlorinated surfaces, a metal atom takes 2 N₂H₄", "what_changes": "the surface", "here": "α-PdCl₂(110)"}, {"series": "On α-PdCl₂(110), one Pd atom takes 2 of a neutral base", "what_changes": "the ligand", "here": "N₂H₄"}, {"series": "On α-PdCl₂(110), one Pd atom takes one N₂H₄ after another", "what_changes": "their number", "here": 2}], "method": {"slab": "The slab was cut from the crystal, at r²SCAN+rVV10's lattice, as a stoichiometric and nonpolar one whose ending the learned potential PET-MAD chose. Both its sides were relaxed in r²SCAN+rVV10 before its lowest atoms were held. For this record DFT relaxed all but the 20 held atoms of the slab's 72 (Pd₂₄Cl₄₈), in a periodic cell of 13.30 by 13.30 Å at 61° (1.55 nm²) that is 30 Å high.", "dft": "Plane-wave PAW DFT in our DFT code, with a cutoff of 570 eV (around which the plane waves fade out), a 2×2 mesh of k-points shifted from Γ by 0.5 and 0.5 of a step, Gaussian smearing of 0.02 eV and a dipole correction. Each gas is one molecule in a box, at the same cutoff. Structures were converged on r²SCAN+rVV10's own forces, to 0.03 eV/Å unless a doubt says otherwise, by our optimiser, in which a learned potential only chooses the next point. Each energy is then a single point with a search for lower electronic states, magnetic ones included. The values in HSE06-D3(BJ), rev-vdW-DF2 and RPBE are such single points on r²SCAN+rVV10's structures, and not those methods' own minima or saddles. RPBE has no dispersion term, so can put a state that dispersion binds, as it does a large adsorbed molecule, far too high.", "search": "Each changed surface was searched with the potential PET-MAD-S 1.6, learned from r²SCAN without spin, with D3(BJ) added, in 144 to 624 relaxations from random starts, short hot dynamics, ligands placed anew and hops of anions. Only forms in which every ligand is whole and bonded to the reacting atom, and no other metal atom has moved by over 1.6 Å, were counted. Those counts include a deeper search, from new starts and with more moves of anions, for the surface with 2 N₂H₄ on its Pd atom and the surface without its Pd atom and 2 Cl. The vacancy was also searched without the limit on moves. More starts were then made from these states' forms and their relatives' (with other ligands, or more or fewer, on this slab or a like one), and most were first relaxed and ranked with a second learned potential. Such a start led DFT to the given form of [the surface with 1 N₂H₄ on its Pd atom]. This record's counts and times leave out that ranking, and the starts that weren't kept. Molecules' shapes and spins were searched with the learned potential OrbMol-v2. DFT relaxed the lowest one or few of each, and its own lowest is given. A lower form may exist.", "crystal": "The bulk crystal is PdCl₂ in the space group Pnnm, relaxed in r²SCAN+rVV10, with a 6×2×6 mesh of k-points."}, "known_errors": ["This sort of step hasn't been checked against measurements on surfaces.", "A search with twice the effort and another seed led DFT to a form of one of the changed surfaces over 0.1 eV lower in 11 of 46 repeated cases (by up to 1.33 eV). Those repeats were made without any deeper search. On halides, slabs with 1.5 to 2.1 times the atoms changed 12 cases' energies by 0.076 eV on average (2.1% of their mean size), and by at most 0.22. VASP, on the same structures and where it found the same total moments, changed 26 cases' energies by 0.035 eV on average (1.3% of their mean size), and by at most 0.18. A finer k-mesh changed 24 cases' energies by 0.007 eV on average (0.2% of their mean size), and by at most 0.08.", "With two or more ligands on the atom, one search alone can miss a far lower form. ", "Molecules and crystals passed our check of the changes between like cases, against measured or tabulated enthalpies, which include the vibrations that these energies lack. r²SCAN+rVV10's mean errors, with their shares of the enthalpies' mean size, were 0.17 eV (5%) for 19 sublimations of halides, 0.10 eV (9%) for 13 gaseous dimers and adducts, 0.31 eV (33%) for 9 gas reactions that each exchange two to four F for Cl (half of it from InF₃ alone) and 0.33 eV (35%) for 4 reactions that form gaseous acetylacetonates. In the first two groups its values mostly lie above the enthalpies. On r²SCAN+rVV10's structures the four shares were 4, 8, 50 and 52% in HSE06-D3(BJ); 11, 10, 39 and 46% in rev-vdW-DF2; 43, 42, 41 and 53% in RPBE; 4, 5, 35 and 24% in ωB97M-V.", "Energies are electronic ones, extrapolated to no smearing, with no zero-point, thermal or entropy terms and no spin–orbit coupling. They hold for this slab and coverage, and the slab's size wasn't varied for this case.", "These are differences between minima. No barrier was calculated, nor any decomposition of the ligands, and each gas is the one written molecule, though some would condense or form larger ones."], "values": [{"quantity": "energy to take up the last ligand", "definition": "[the surface with 1 N₂H₄ on its Pd atom] + N₂H₄ → [the surface with 2 N₂H₄ on its Pd atom]", "eV": {"r²SCAN+rVV10": -1.8, "HSE06-D3(BJ)": -1.71, "rev-vdW-DF2": -1.66}}, {"quantity": "energy for the atom to leave with its ligands", "definition": "[the surface with 2 N₂H₄ on its Pd atom] → [the surface without its Pd atom and 2 Cl] + PdCl₂(N₂H₄)₂", "eV": {"r²SCAN+rVV10": 3.78, "HSE06-D3(BJ)": 4.0, "rev-vdW-DF2": 3.24, "RPBE": 0.69}, "agreement": "The 3 methods with dispersion agree on the sign, and span 0.76 eV, or 20% of r²SCAN+rVV10's value. RPBE, without dispersion, has the same sign as r²SCAN+rVV10."}, {"quantity": "energy for the atom to leave as its plain halide", "definition": "[the starting surface] → [the surface without its Pd atom and 2 Cl] + PdCl₂", "eV": {"r²SCAN+rVV10": 5.25, "HSE06-D3(BJ)": 5.58, "rev-vdW-DF2": 4.62, "RPBE": 2.37}, "agreement": "The 3 methods with dispersion agree on the sign, and span 0.96 eV, or 18% of r²SCAN+rVV10's value. RPBE, without dispersion, has the same sign as r²SCAN+rVV10."}, {"quantity": "energy of the whole removal from this site", "definition": "[the starting surface] + 2 N₂H₄ → [the surface without its Pd atom and 2 Cl] + PdCl₂(N₂H₄)₂", "eV": {"r²SCAN+rVV10": 1.07, "HSE06-D3(BJ)": 1.6, "rev-vdW-DF2": 0.69, "RPBE": -0.75}, "agreement": "The 3 methods with dispersion agree on the sign, and span 0.91 eV, or 85% of r²SCAN+rVV10's value. RPBE, without dispersion, has the opposite sign to r²SCAN+rVV10."}, {"quantity": "energy of the vacancy's healing", "definition": "[the surface without its Pd atom and 2 Cl] → [the surface without its Pd atom and 2 Cl, with its other metal atoms free to change sites]", "eV": {"r²SCAN+rVV10": -1.26, "HSE06-D3(BJ)": -1.17, "rev-vdW-DF2": -1.23, "RPBE": -1.37}, "agreement": "The 3 methods with dispersion agree on the sign, and span 0.09 eV, or 7% of r²SCAN+rVV10's value. RPBE, without dispersion, has the same sign as r²SCAN+rVV10."}, {"quantity": "energy of the whole removal from the bulk crystal", "definition": "[one Pd atom's share of the bulk crystal] + 2 N₂H₄ → PdCl₂(N₂H₄)₂", "eV": {"r²SCAN+rVV10": -1.22, "HSE06-D3(BJ)": -0.94, "rev-vdW-DF2": -1.24, "RPBE": -1.64}, "agreement": "The 3 methods with dispersion agree on the sign, and span 0.30 eV, or 25% of r²SCAN+rVV10's value. RPBE, without dispersion, has the same sign as r²SCAN+rVV10."}], "notes": ["With 2 N₂H₄, the Pd atom has moved 2.0 Å from its site, and is already partly removed.", "For PdCl₂, a form whose total moment is 2 μB smaller lies only 0.21 eV higher in r²SCAN+rVV10. The other methods didn't calculate it.", "The energies of leaving and removal are to the vacancy at the atom's own site. Adding the energy of healing gives them once its neighbours have moved."], "states": {"about": "All of these are r²SCAN+rVV10's, unless a key names another method. An atom's number is its place in the cell, and a bonded neighbour is any atom within about 1.3 times the sum of the covalent radii. Atoms' moments are Hirshfeld's. A slab's gap and edges are those of the whole thin slab at its k-points, surface states and underside included, so they aren't the material's own. Those points omit Γ, so they can overstate even the slab's gap, and serve only to compare states. Where a molecule has no bound empty level, its LUMO is a state of its box. The dipole is the whole cell's, and is positive where its positive end is on top. Numbers differ from state to state. Positions are those of the reacting atom, its ligands and their bonded neighbours, or of the atoms around a vacancy, with the vacuum along +z.", "each": [{"state": "the starting surface", "formula": "Pd₂₄Cl₄₈", "bonded_neighbours_Å": {"Pd15": "Cl58 2.31, Cl59 2.31, Cl60 2.31, Cl69 2.31"}, "bonds_that_tie_it_to_the_surface_Å": {"Pd15": [2.31, 2.31, 2.31, 2.31]}, "bader_charges_e": {"Pd15": 0.69}, "gap_eV": {"r²SCAN+rVV10": 1.17, "HSE06-D3(BJ)": 2.55}, "band_edges_from_the_vacuum_eV": {"r²SCAN+rVV10": {"highest_filled": -6.67, "lowest_empty": -5.5}, "HSE06-D3(BJ)": {"highest_filled": -7.51, "lowest_empty": -4.96}}, "dipole_e_Å": 0.0, "positions_Å": "Pd15 13.48 4.01 14.07; Cl58 12.97 1.76 14.23; Cl59 11.26 4.66 14.22; Cl60 13.98 6.27 14.00; Cl69 15.70 3.36 14.00"}, {"state": "the surface with 1 N₂H₄ on its Pd atom", "formula": "Pd₂₄N₂H₄Cl₄₈", "other_starts_relaxed_by_dft_lie_higher_by_eV": [0.19, 0.23], "bonded_neighbours_Å": {"Pd15": "N73 2.06, Cl59 2.28, Cl69 2.31, Cl60 2.35"}, "bonds_that_tie_it_to_the_surface_Å": {"Pd15": [2.31, 2.35]}, "ligands'_bonds_to_metal_atoms_Å": ["N₂H₄: N73–Pd15 2.06, N74–Pd17 2.05"], "rise_from_its_starting_place_Å": 1.14, "bader_charges_e": {"Pd15": 0.72, "N73": -0.68, "sum over the ligands": 0.42}, "gap_eV": {"r²SCAN+rVV10": 0.64, "HSE06-D3(BJ)": 1.8}, "dipole_e_Å": -0.06}, {"state": "the surface with 2 N₂H₄ on its Pd atom", "formula": "Pd₂₄N₄H₈Cl₄₈", "other_starts_relaxed_by_dft_lie_higher_by_eV": [0.1, 0.29, 0.7, 0.7, 0.75, 0.76], "bonded_neighbours_Å": {"Pd15": "N79 2.03, N73 2.07, Cl58 2.28, Cl60 2.34"}, "bonds_that_tie_it_to_the_surface_Å": {"Pd15": [2.34]}, "ligands'_bonds_to_metal_atoms_Å": ["N₂H₄: N73–Pd15 2.07, N74–Pd17 2.06", "N₂H₄: N79–Pd15 2.03"], "rise_from_its_starting_place_Å": 1.68, "bader_charges_e": {"Pd15": 0.7, "N73": -0.7, "N79": -0.67, "sum over the ligands": 0.71}, "gap_eV": {"r²SCAN+rVV10": 0.66, "HSE06-D3(BJ)": 1.94}, "band_edges_from_the_vacuum_eV": {"r²SCAN+rVV10": {"highest_filled": -6.13, "lowest_empty": -5.47}, "HSE06-D3(BJ)": {"highest_filled": -6.91, "lowest_empty": -4.97}}, "dipole_e_Å": 0.08, "positions_Å": "Pd15 13.82 5.09 15.75; Pd17 11.69 7.04 14.03; Cl58 13.65 3.87 17.68; Cl60 13.90 6.47 13.86; N73 11.92 4.41 15.27; N74 11.33 5.01 14.09; H75 12.03 3.40 15.11; H76 11.30 4.58 16.06; H77 11.79 4.60 13.28; H78 10.33 4.78 14.04; N79 15.71 5.63 16.28; N80 16.67 4.58 16.50; H81 16.10 6.24 15.57; H82 15.66 6.17 17.14; H83 16.26 3.99 17.23; H84 16.63 4.01 15.65"}, {"state": "N₂H₄", "formula": "N₂H₄", "other_starts_relaxed_by_dft_lie_higher_by_eV": [0.12], "bader_charges_e": {"N1": -0.69}}, {"state": "the surface without its Pd atom and 2 Cl", "formula": "Pd₂₃Cl₄₆", "other_starts_relaxed_by_dft_lie_higher_by_eV": [0.06, 0.14, 0.23, 0.41], "bonded_neighbours_Å": {"Cl57": "Pd16 2.24", "Cl66": "Pd21 2.24", "Pd16": "Cl57 2.24, Cl60 2.31, Cl59 2.38, Cl41 2.42", "Pd21": "Cl66 2.24, Cl65 2.31, Cl62 2.38, Cl40 2.42"}, "gap_eV": {"r²SCAN+rVV10": 0.56, "HSE06-D3(BJ)": 1.68}, "dipole_e_Å": -0.51, "positions_Å": "Pd16 12.09 7.14 13.87; Pd21 15.55 1.28 13.87; Cl57 14.22 6.67 14.40; Cl66 16.16 3.37 14.40"}, {"state": "PdCl₂(N₂H₄)₂", "formula": "PdN₄H₈Cl₂", "bonded_neighbours_Å": {"Pd1": "N10 2.03, N4 2.03, Cl2 2.30, Cl3 2.30"}, "bader_charges_e": {"Pd1": 0.66, "Cl2": -0.6, "Cl3": -0.6, "N4": -0.67, "N10": -0.67}, "homo_lumo_gap_eV": {"r²SCAN+rVV10": 2.88, "HSE06-D3(BJ)": 4.25}, "positions_Å": "Pd1 8.70 8.01 8.66; Cl2 7.93 6.24 7.40; Cl3 9.48 9.77 9.93; N4 7.10 7.82 9.90; N5 7.37 7.52 11.29; H6 6.51 7.08 9.54; H7 6.56 8.68 9.89; H8 8.07 8.22 11.56; H9 7.88 6.64 11.29; N10 10.32 8.18 7.44; N11 11.21 7.04 7.36; H12 10.86 8.98 7.74; H13 10.01 8.36 6.49; H14 11.54 6.89 8.31; H15 10.59 6.25 7.17"}, {"state": "PdCl₂", "formula": "PdCl₂", "other_starts_relaxed_by_dft_lie_higher_by_eV": [0.21], "bonded_neighbours_Å": {"Pd1": "Cl2 2.18, Cl3 2.18"}, "bader_charges_e": {"Pd1": 0.68, "Cl3": -0.34}, "moments_muB": {"molecule": 2.0, "Pd1": 1.11, "Cl2": 0.44, "Cl3": 0.44}}, {"state": "the surface without its Pd atom and 2 Cl, with its other metal atoms free to change sites", "formula": "Pd₂₃Cl₄₆", "other_starts_relaxed_by_dft_lie_higher_by_eV": [0.2], "bonded_neighbours_Å": {"Pd7": "Cl54 2.34, Cl42 2.34, Cl66 2.35, Cl57 2.35", "Cl66": "Pd21 2.31, Pd7 2.35", "Cl57": "Pd16 2.31, Pd7 2.35", "Pd21": "Cl66 2.31, Cl40 2.32, Cl62 2.32, Cl65 2.35", "Pd16": "Cl57 2.31, Cl41 2.32, Cl59 2.32, Cl60 2.35"}, "gap_eV": {"r²SCAN+rVV10": 1.15, "HSE06-D3(BJ)": 2.52}, "dipole_e_Å": -0.06}]}, "run_times": ["r²SCAN+rVV10 relaxation in our DFT code, with the learned potential PET-MAD choosing the steps, 20 runs (69 to 84 atoms): 73 to 909 s each on 16 vCPUs (AMD EPYC, Intel Xeon, Intel Xeon 6975P-C).", "r²SCAN+rVV10 single point in our DFT code, with a search for lower electronic states, 20 runs (69 to 84 atoms): 281 to 1,914 s each on 16 vCPUs (AMD EPYC, AMD EPYC 9755, Intel Xeon).", "search for low forms with the learned potential PET-MAD and D3(BJ), 7 runs (69 to 84 atoms): 745 to 2,567 s each on 16 vCPUs (AMD EPYC, Intel Xeon).", "search for low forms with the learned potential PET-MAD and D3(BJ) (72 atoms): 935 s on 32 vCPUs (AMD EPYC).", "rev-vdW-DF2 single point in our DFT code, with a search for lower electronic states, 5 runs (69 to 84 atoms): 170 to 608 s each on 16 vCPUs (AMD EPYC, AMD EPYC 9755, Intel Xeon).", "RPBE single point in our DFT code, with a search for lower electronic states, 5 runs (69 to 84 atoms): 154 to 463 s each on 16 vCPUs (AMD EPYC, AMD EPYC 9755, Intel Xeon 6975P-C).", "HSE06-D3(BJ) single point in our DFT code, with a search for lower electronic states, 2 runs (69 to 72 atoms): 30 to 31 s each on one H200.", "HSE06-D3(BJ) single point in our DFT code, with a search for lower electronic states, 3 runs (69 to 84 atoms): 36 to 82 s each on one H100.", "search for a molecule's low forms with the learned potential OrbMol-v2, 3 runs (3 to 15 atoms): 14 to 91 s each on 8 vCPUs (AMD EPYC, Intel Xeon).", "r²SCAN+rVV10 relaxation of a molecule in our DFT code, with the learned potential OrbMol-v2 choosing the steps, 5 runs (3 to 15 atoms): 16 to 96 s each on 16 vCPUs (AMD EPYC).", "r²SCAN+rVV10 single point of a molecule in our DFT code, with a search for lower electronic states, 5 runs (3 to 15 atoms): 27 to 174 s each on 8 vCPUs (AMD EPYC, AMD EPYC 9755).", "rev-vdW-DF2 single point of a molecule in our DFT code, with a search for lower electronic states, 3 runs (3 to 15 atoms): 45 to 48 s each on 8 vCPUs (AMD EPYC, AMD EPYC 9755).", "RPBE single point of a molecule in our DFT code, with a search for lower electronic states, 3 runs (3 to 15 atoms): 24 to 41 s each on 8 vCPUs (AMD EPYC, AMD EPYC 9755).", "HSE06-D3(BJ) single point of a molecule in our DFT code, with a search for lower electronic states (6 atoms): 21 s on 8 vCPUs (AMD EPYC).", "ωB97M-V single point of a molecule in our DFT code, with a search for lower electronic states (6 atoms): 74 s on 8 vCPUs (AMD EPYC).", "HSE06-D3(BJ) single point of a molecule in our DFT code, with a search for lower electronic states (15 atoms): 15 s on one H100.", "ωB97M-V single point of a molecule in our DFT code, with a search for lower electronic states (15 atoms): 23 s on one H100.", "HSE06-D3(BJ) single point of a molecule in our DFT code, with a search for lower electronic states (3 atoms): 18 s on one H200.", "ωB97M-V single point of a molecule in our DFT code, with a search for lower electronic states (3 atoms): 37 s on one H200.", "r²SCAN+rVV10 single point of the bulk crystal in our DFT code, with a search for lower electronic states (6 atoms): 10 s on 16 vCPUs (AMD EPYC).", "rev-vdW-DF2 single point of the bulk crystal in our DFT code, with a search for lower electronic states (6 atoms): 7 s on 16 vCPUs (AMD EPYC).", "RPBE single point of the bulk crystal in our DFT code, with a search for lower electronic states (6 atoms): 5 s on 16 vCPUs (AMD EPYC).", "HSE06-D3(BJ) single point of the bulk crystal in our DFT code, with a search for lower electronic states (6 atoms): 12 s on one H200."]}